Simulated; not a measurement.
{"material": "amorphous Al₆₁Si₂₁Y₁₃Ti₅ oxide", "family": "silicate, aluminate and oxynitride glasses", "design": {"Al": 61, "Mg": 0, "Sr": 0, "La": 0, "Y": 13, "Sc": 0, "Ta": 0, "Ti": 5, "nitrogen": 0}, "nominal_atomic_percent": {"Al": 23.19, "Si": 7.99, "Y": 4.94, "Ti": 1.9, "O": 61.98}, "method": "A learned potential (a NEP fitted to r²SCAN) cooled 16 melts of about 400 atoms from 3416 K at 7 K/ps in LAMMPS. Anions were kept from pairing in the melts, and any percentage of N in the name is of the anions. The densities and neighbours are the potential's, at 300 K, over the 16 that stayed amorphous. The mean coordination counts the anions around a cation, which lie within 2.4 Å of Al, 2.1 Å of Si, 2.55 Å of Ti and 3 Å of Y. The neighbours are counted in the same way. The rest are means over small cells, which the potential quenched faster. r²SCAN in the DFT code relaxed the atoms without spin, in a cell whose volume the potential had set, and HSE06 was run on the result. A gap lies between a cell's highest filled and lowest empty levels at Γ, so tail and defect states count. The formation energy is from the elements' crystals and O₂ and N₂ molecules, with no correction. The quench is many orders of magnitude faster than any real melt's, and the glass has no hydrogen or pores, so a deposited film may be denser or lighter. This composition may crystallise or unmix when it is really melted.", "check_against_measurements": {"summary": "This method's density was compared with 56 measurements on bulk silicate, aluminate and oxynitride glasses, of which 23 were new after the potential's last refit. It was 4% low on average and 11% low at worst, in the only glass with Ta, and a change between two glasses was off by 3.7% (root mean square). Only one glass had Ti, and every one with nitrogen also had Mg, Sr, Sc, Y or La. The number density is the same quantity over the known mean mass, so it has the same errors. No deposited film was compared, and nor was any gap, formation energy or coordination number.", "properties": {"density": {"bar": "met", "least_change_taken_as_resolved": "8%"}, "number density": {"bar": "met", "least_change_taken_as_resolved": "8%"}}}, "density_g_per_cm3": {"mean": 3.142, "standard_error": 0.012}, "atoms_per_nm3": {"mean": 79.785, "standard_error": 0.309}, "mean_coordination": {"mean": 4.654, "standard_error": 0.013}, "formation_energy_ev_per_atom": {"mean": -3.172, "standard_error": 0.004}, "r2scan_gap_ev": {"mean": 3.784, "standard_error": 0.174}, "hse06_gap_ev": {"mean": 5.119, "standard_error": 0.151}, "each_glass_density_g_per_cm3": [3.097, 3.121, 3.204, 3.165, 3.073, 3.135, 3.217, 3.096, 3.122, 3.102, 3.135, 3.076, 3.204, 3.197, 3.125, 3.209], "neighbours": {"Al": {"O": {"number": 4.381, "distance_angstrom": 1.816}}, "Si": {"O": {"number": 4.012, "distance_angstrom": 1.634}}, "Ti": {"O": {"number": 5.107, "distance_angstrom": 1.949}}, "Y": {"O": {"number": 6.801, "distance_angstrom": 2.392}}}, "small_cells": {"asked": 6, "relaxed": 6, "with_hse06": 6, "whose_relaxation_ended_early": 0, "with_crystalline_order": 0}, "run_times": ["a learned potential's quench at 7 K/ps in LAMMPS, 4 melts to a run, 4 runs (397 to 402 atoms): 2,824 to 3,056 s each on 4 vCPUs (Intel Xeon).", "a learned potential's quench of 6 small cells in LAMMPS (79 atoms): 280 s on 4 vCPUs (AMD EPYC).", "r²SCAN relaxation, 6 runs (79 to 81 atoms): 19 to 55 s each on 16 vCPUs (AMD EPYC, Intel Xeon).", "r²SCAN single point, 6 runs (79 to 81 atoms): 7 to 13 s each on 16 vCPUs (Intel Xeon).", "HSE06 single point, 6 runs (79 to 81 atoms): 23 to 28 s each on 16 vCPUs (Intel Xeon)."]}